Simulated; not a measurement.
{"formula": "C36H34O4", "space_group": "P-1", "property": "relaxed structure and formation energy", "method": {"name": "r²SCAN+rVV10", "program": "dft", "known_error": "On molecular and organic crystals with hydrogen in our tests, none with a Hubbard U, it put 14 formation energies 0.1 eV per atom below their measured enthalpies, and made volumes 5% too small, on average. Its competing phases and elements may have used any of our builds. Put on one zero, their energies agreed within 0.13 meV per atom in nine of ten, but about one magnetic run in fifty ended in another state."}, "notes": ["The hull is built from a list of measured and predicted phases of these elements, in the same method. Most of those were relaxed by a learned potential and then loosely by DFT, which in a few left the potential's cell as it was.", "The formation energy leaves out zero-point energy, which matters with so much hydrogen.", "The cohesive energy is relative to free atoms, and not to free molecules.", "An organic compound can lie far above the hull and still keep, since its bonds change only over high barriers.", "The groups are judged by their atoms' distances, and leave out bonds to metals.", "A label such as C1 counts that element's sites, in the structure's order.", "The formation energy is relative to graphite, H₂ molecules and O₂ molecules.", "Our list of phases has no other structure of this formula, so none was compared."], "caution": "Some of these results are doubtful; see the notes after them.", "structure": {"cell": {"a": 4.843, "b": 11.444, "c": 12.152, "alpha": 105.68, "beta": 97.46, "gamma": 91.61}, "sites": [["C", "2i", -0.0056, 0.2893, 0.4527], ["C", "2i", 0.0243, 0.8652, 0.207], ["C", "2i", 0.0421, 0.816, 0.5113], ["C", "2i", 0.0389, 0.4843, 0.8428], ["C", "2i", 0.0586, 0.0384, 0.8356], ["C", "2i", 0.1002, 0.6439, 0.1922], ["C", "2i", 0.1039, 0.2621, 0.8267], ["C", "2i", 0.1715, 0.4216, 0.1676], ["C", "2i", 0.196, 0.6917, 0.6367], ["C", "2i", 0.2275, 0.3785, 0.5067], ["C", "2i", 0.259, 0.9009, 0.565], ["C", "2i", 0.2698, 0.9095, 0.2862], ["C", "2i", 0.285, 0.912, 0.9514], ["C", "2i", 0.2825, 0.0209, 0.9187], ["C", "2i", 0.3259, 0.0284, 0.2876], ["C", "2i", 0.418, 0.7751, 0.689], ["C", "2i", 0.4511, 0.8821, 0.655], ["C", "2i", 0.4958, 0.8914, 0.0304], ["H", "2i", 0.071, 0.3302, 0.1472], ["H", "2i", 0.1037, 0.1712, 0.5594], ["H", "2i", 0.1145, 0.8439, 0.9149], ["H", "2i", 0.1695, 0.6101, 0.6645], ["H", "2i", 0.1475, 0.5057, 0.9317], ["H", "2i", 0.2004, 0.487, 0.788], ["H", "2i", 0.195, 0.6657, 0.2827], ["H", "2i", 0.2724, 0.6464, 0.1422], ["H", "2i", 0.1928, 0.2875, 0.9181], ["H", "2i", 0.279, 0.2677, 0.7788], ["H", "2i", 0.2477, 0.4534, 0.4654], ["H", "2i", 0.2852, 0.4439, 0.2553], ["H", "2i", 0.3263, 0.4198, 0.1092], ["H", "2i", 0.2837, 0.9824, 0.537], ["H", "2i", 0.3947, 0.8582, 0.3343], ["H", "2i", 0.4352, 0.2399, 0.2419], ["H", "2i", 0.4823, 0.808, 0.0554], ["O", "2i", 0.1262, 0.0599, 0.2135], ["O", "2i", 0.3921, 0.3757, 0.5909]], "relaxed_in": "r²SCAN+rVV10", "before_relaxation": {"source": "a measured one from the Crystallography Open Database", "space_group": "P-1", "cell": {"a": 4.949, "b": 11.533, "c": 12.637, "alpha": 105.02, "beta": 100.04, "gamma": 92.01}, "sites": [["C", "2i", 0.0006, 0.2864, 0.4502], ["C", "2i", 0.0152, 0.8661, 0.2094], ["C", "2i", 0.0367, 0.8164, 0.5139], ["C", "2i", 0.0568, 0.4816, 0.8437], ["C", "2i", 0.0632, 0.0403, 0.8342], ["C", "2i", 0.0831, 0.6443, 0.1875], ["C", "2i", 0.1199, 0.2603, 0.8209], ["C", "2i", 0.149, 0.4229, 0.1609], ["C", "2i", 0.1894, 0.6954, 0.6385], ["C", "2i", 0.2361, 0.3765, 0.5039], ["C", "2i", 0.2563, 0.9007, 0.5659], ["C", "2i", 0.2642, 0.9105, 0.2876], ["C", "2i", 0.2731, 0.9179, 0.9564], ["C", "2i", 0.2869, 0.0209, 0.9181], ["C", "2i", 0.3241, 0.026, 0.2879], ["C", "2i", 0.4119, 0.779, 0.6902], ["C", "2i", 0.4476, 0.8832, 0.6555], ["C", "2i", 0.4803, 0.897, 0.0367], ["H", "2i", 0.0489, 0.3432, 0.1421], ["H", "2i", 0.0904, 0.1713, 0.5471], ["H", "2i", 0.1177, 0.8607, 0.9266], ["H", "2i", 0.1658, 0.6254, 0.6634], ["H", "2i", 0.1677, 0.4995, 0.9201], ["H", "2i", 0.184, 0.4857, 0.7921], ["H", "2i", 0.1885, 0.6631, 0.2649], ["H", "2i", 0.2155, 0.6474, 0.1377], ["H", "2i", 0.2261, 0.2798, 0.8982], ["H", "2i", 0.2517, 0.2636, 0.7709], ["H", "2i", 0.2593, 0.4413, 0.4719], ["H", "2i", 0.2603, 0.4406, 0.2362], ["H", "2i", 0.2696, 0.4238, 0.1072], ["H", "2i", 0.2783, 0.9709, 0.5411], ["H", "2i", 0.3698, 0.8667, 0.3318], ["H", "2i", 0.4587, 0.2346, 0.2502], ["H", "2i", 0.4644, 0.8264, 0.0614], ["O", "2i", 0.1262, 0.0585, 0.2139], ["O", "2i", 0.402, 0.3739, 0.5856]]}}, "values": {"formation_energy_eV_per_atom": -0.121, "energy_above_hull_meV_per_atom": 165, "cohesive_energy_eV_per_atom": 5.1, "band_gap_eV": 1.54, "gap_is_direct": false, "least_direct_gap_eV": 1.67, "density_g_per_cm3": 1.37, "volume_Å3_per_atom": 8.67, "magnetic_order": "none", "covalent_groups_of_non_metals_per_formula_unit": {"C36H34O4": 1}, "dimensions_of_bonding": 0, "is_polar": false, "nearest_neighbours_Å": {"C–H": 1.08, "C–O": 1.22, "C–C": 1.37}, "neighbours": {"C1, C2, C14 and C17": "3 C at 1.39 to 1.50 Å", "C3, C9, C11, C12, C13, C16 and C18": "1 H at 1.08 to 1.09 Å and 2 C at 1.37 to 1.41 Å (C–C–C 108 to 122°)", "C4, C6 and C7": "2 H at 1.09 to 1.10 Å (106° apart) and 2 C at 1.50 to 1.52 Å (C–C–C 112 to 114°)", "C5 and C15": "1 O at 1.36 to 1.37 Å and 2 C at 1.37 to 1.44 Å", "C8": "3 H at 1.09 Å and 1 C at 1.52 Å", "C10": "1 H at 1.11 Å, 1 O at 1.22 Å and 1 C at 1.46 Å (O–C–C 125°)", "H1, H2, H3, H4, H5, H6, H7, H8, H9, H10, H11, H12, H13, H14, H15, H16 and H17": "1 C at 1.08 to 1.11 Å", "O1": "2 C at 1.36 and 1.37 Å (108° apart)", "O2": "1 C at 1.22 Å"}, "lowest_mixture_of_other_formulas": [{"formula": "CH4", "space_group": "I-43m", "share_of_atoms": 0.439, "formation_energy_eV_per_atom": -0.258, "structure_is_from": "the Materials Project"}, {"formula": "C", "share_of_atoms": 0.399}, {"formula": "H2O", "space_group": "R-3", "share_of_atoms": 0.162, "formation_energy_eV_per_atom": -1.067, "structure_is_from": "the Materials Project"}], "energy_above_that_mixture_meV_per_atom": 165}, "measured": ["Measured at 150 K: a = 4.949 Å, b = 11.533 Å, c = 12.637 Å, α = 105.02°, β = 100.04° and γ = 92.01° (Journal of the American Chemical Society, 2009; COD 4104973). The relaxed volume is 6.1% smaller. In the measured cell, the relaxed fractional coordinates put every atom but H within 0.14 Å of its measured place, and every H within 0.32 Å. A measured place of H is often rough, above all where it was found with X-rays, which hardly see H and put it too near the atom that it is bonded to."], "notes_on_the_results": {"notes": ["DFT reaches this structure both by itself and after a learned potential has taken the relaxation's first steps. No distortion of lower symmetry was looked for, except any that an order of spins or orbitals brings, so the crystal may be unstable against one.", "Its volume ends 6% smaller than in the measured structure from which it began. The calculation leaves out thermal and zero-point expansion.", "The strongest bonds, judged by their lengths, form separate C₃₆H₃₄O₄ groups, and the shortest contact between those is H–H at 2.06 Å. Between atoms other than H it is C–C at 3.19 Å.", "No moments survive from a start with parallel spins.", "The band gap is indirect, from a point near k = (0.33, 0.33, −0.56) to the zone-boundary point k = (0, 0, 0.5). The least direct gap lies at the zone-boundary point k = (0.5, 0.5, −0.5). Here k is in the reciprocal axes of the conventional cell.", "In our tests on crystals of molecules, so narrow a gap in r²SCAN+rVV10 was typically 25 to 40% narrower than HSE06's, which may itself be too narrow."]}, "run_times": {"relaxation_and_ground_state": ["The learned potential PET-MAD, first guess at the structure, which DFT may not use (74 atoms): 59 s on 4 vCPUs (AMD EPYC).", "r²SCAN+rVV10 single point, 2 runs (74 atoms, 16 k-points, spin-polarised): 12 to 20 s each on 16 vCPUs.", "r²SCAN+rVV10 relaxation, 5 runs (74 atoms): from 10 s (16 k-points, 2 steps) to 39 s (72 k-points, 2 steps) on 16 vCPUs, summing to 1.9 min.", "r²SCAN+rVV10 single point with band energies, 3 runs (74 atoms, 16 k-points): from 13 s (bands at 15 k-points) to 42 s (bands at 87 k-points) on 16 vCPUs (Intel Xeon), summing to 90 s.", "Together these used 67 vCPU-minutes."]}}